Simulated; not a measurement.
{"title": "Selective deposition: RuO₄ [ruthenium tetroxide] on a layer of the inhibitor pyridine on bare Cu(111)", "layer": {"each_molecule_binds_by": "pyridine → C₅H₄N* + ½ H₂", "molecules_in_the_full_cell": 7, "molecules_per_nm2": 4.7, "note": "The layer is taken as given here, whether or not it would form and last at a process's temperature."}, "notation": "A star marks what is bound to the surface, and an inhibitor's group is written as its formula in square brackets.", "series": [{"series": "Selective deposition: RuO₄ [ruthenium tetroxide] on a layer of pyridine on each surface", "what_changes": "the surface"}, {"series": "Selective deposition: each precursor on a layer of pyridine on bare Cu(111)", "what_changes": "the precursor"}, {"series": "Selective deposition: RuO₄ [ruthenium tetroxide] on a layer of each inhibitor on bare Cu(111)", "what_changes": "the inhibitor"}], "method": {"slab": "The slab was cut from the bulk crystal, with 4 atomic layers. The lowest 2 are held at the bulk's places. Its pattern was then repeated in a wider cell. Learned potentials proposed the layer's packing. For this record DFT relaxed all but the 54 held atoms of the slab's 178 (Cu₁₀₈C₃₅H₂₈N₇), in a periodic cell of 13.08 by 13.08 Å at 120° (1.48 nm²) that is 27.5 Å high. Those atoms and that height are the full layer's.", "dft": "Plane-wave PAW DFT, with a cutoff of 540 eV (around which the plane waves fade out), a 2×2 mesh of k-points shifted from Γ by 0.5 and 0.5 of a step, Gaussian smearing of 0.2 eV and a dipole correction. Each gas is one molecule in a box, at the same cutoff. Structures were converged on r²SCAN+rVV10's own forces, to 0.05 eV/Å, or at worst 0.1, unless a doubt says otherwise, by our optimiser, in which a learned potential only chooses the next point. Each energy is then a single point with a search for lower electronic states, magnetic ones included. The values in optB88-vdW and rev-vdW-DF2 are such single points on r²SCAN+rVV10's structures, and not those methods' own minima or saddles.", "search": "The structures were proposed by the potential PET-MAD (PET-MAD-S 1.6, learned from r²SCAN without spin), with D3(BJ) added. For binding, the whole precursor was dropped on the layer from up to 30 starts, and the lowest were briefly annealed with the layer. A reaction's own start counts as bound too, unless the potential's way in to it has a hump that would hinder it. A lower start behind such a hump is noted, or listed as a reaction if it binds by over 1.8 eV. Each search's energies count from the lowest, in DFT, of a few forms of the layer alone, among them any lower one that it had itself made. These reactions were searched, unless a note says otherwise: the sort that is fastest on the clean face and up to two others, at the roomiest places that the layer leaves, and the likeliest of a few sorts of attack on the inhibitor. For each, the precursor was lowered into the layer from up to 30 starts, held with its bonds half made, and annealed. The lowest structures were climbed to saddles, or scanned along those bonds. Where the top was low, the precursor was also drawn back out by stages, to look for a higher point on its way in. DFT then converged the best path's top and its products, but didn't follow the path between them. A saddle has a negative curvature in DFT along the reacting bonds, and may have soft unstable motions besides. Where none was reached, the top is a structure that springs held, without the springs' energy, which can lie above or below the true saddle. Where the way in has a top too, the values are for the one whose free energy at 500 K is estimated to be higher, and each rate takes whichever is higher by its own method and temperature. A second learned potential also annealed some of the best structures, and its structure is used where DFT found that clearly lower. A lower pose or path, or another reaction altogether, may exist.", "warnings": "The optimiser's points go through the program's interface for dynamics, which can warn of a trajectory's energy whenever the search jumps to an unrelated structure. A real change of electronic state at a given structure shows against its single point, and is then listed as a doubt.", "states": "All of these are r²SCAN+rVV10's, unless a key names another method. An atom's number is its place in the cell, and a bonded neighbour is any atom within about 1.3 times the sum of the covalent radii, which at a saddle can be a mere contact. Energies count from the surface before the step, with any arriving gas far away. Atoms' moments are Hirshfeld's. The dipole is the whole cell's, and is positive where its positive end is on top. The room above a site is the mean distance to the inhibitors' nearest heavy atom from points 1.5, 3 and 4.5 Å above it, each counted up to 6 Å. Positions are those of the precursor and the atoms that hold it, with the vacuum along +z.", "rates": "Rates are by transition-state theory, from each named method's energies on r²SCAN+rVV10's structures, with a value for each temperature. The spread is the range of the methods' logarithms. rev-vdW-DF2 and optB88-vdW are close kin, so their agreement shows little. Gases are ideal, with their translation, rigid rotation, symmetry number and spin. Vibrations from the clean face are r²SCAN+rVV10's harmonic ones for the same sort of state without the inhibitor, so they leave out any entropy that crowding takes. Estimated vibrations come from a rule of ours, which turns a gas's rigid motions into soft vibrations and is fitted to calculated ones, so their prefactors are only typical ones. On 919 calculated states, most of them outside that fit, it misses the free energy's thermal part by 12% on average (about 13-fold in a rate at 280 °C), and by far more with bulky ligands, so it's shifted to match a like calculated state where there is one. Every site is taken to cover 0.2 nm², to match the calculated one, to ignore its neighbours and to trap each molecule that strikes it while it's empty. Desorption follows from that by detailed balance. “At once” marks a constant over kT/h, about 10¹³ s⁻¹, where this theory fails and no spread is given. A reaction's rate is how fast an unreacted site is converted for good, if that were its only reaction. A product can fall back until its by-product leaves, or until a further step uses it up, which is assumed to take a second. Only the time that a site spends unreacted is counted, so a rate can exceed that step's. The rate includes the wait for a molecule, so it can't exceed the collisions, and methods that all reach that limit may still differ on the barrier. Tunnelling, other conformers and a weakly bound molecule's free gliding are left out, so the spread isn't the whole error. These are single steps on an ideal face, and not rates of growth."}, "known_errors": ["This method's transition states missed our check against measurements: r²SCAN+rVV10 put 18 of 19, mostly of small molecules on silicon and metals, lower against the gas than experiments do, and was off by 0.38 eV on average (76% of their mean size, or 3.7 decades in a rate at 250 °C), and rev-vdW-DF2 by 0.30 eV (59%). A second check judged r²SCAN+rVV10's mean errors by pass marks that we fixed beforehand. Its measurements are mostly of small molecules, and its desorptions mostly of weakly bound ones, near 200 K. The 55 free-energy barriers to desorption from metals were 22% off, mostly too high, which passes, but is no better than guessing one value for all (rev-vdW-DF2 was 30% off, mostly too low, and misses). Without Au and Ag r²SCAN+rVV10's error is 32%, which would miss. The 31 on bare oxides and graphite were 18% off, which passes (rev-vdW-DF2 was 29% off, and misses). The 20 prefactors of desorption were 1.5 decades off, mostly too high, which only just passes, but is no better than guessing one value for all. The 16 free-energy barriers to a first reaction on metals were 26% off, mostly too low, which misses (rev-vdW-DF2 was 26% off, mostly too low, and misses). The 14 free-energy barriers to a layer's decomposition on metals were 51% off, mostly too high, which misses, and is no better than guessing one value for all (rev-vdW-DF2 was 50% off, and misses). The worst was four times too high, in a perfect layer that left its fragments no free site, and 3 more layers gave no value. The 10 chances that a precursor reacts at a collision were 4.2 decades off, too high in 8, which misses, and is no better than guessing one value for all (rev-vdW-DF2 was 4.0 decades off, too high in 8, and misses). About half of those references are our estimates from the dose that saturates a face, whereas the calculation is for its best site. The 12 chances that H₂ or CH₄ reacts at a collision with a metal were 1.6 decades off, too high in 12, which passes (rev-vdW-DF2 was 1.0 decades off, too high in 10, and passes). The 43 full layers' densities were 27% off, which misses. On metals the outcome was right for 42 of 43 molecules that react on heating, and 18 of 27 that leave whole, which misses. Another 5 of its slowest cases hadn't ended. No rate was checked for a precursor of Mo, Ru or Hf, on a native oxide, or for any precursor on a layer.", "The layer is one packing in a small periodic cell, on an ideal slab, and a missing molecule repeats in every cell. A real layer has a range of gaps, and boundaries and dirt, and can spread aside to make room. A co-reactant can also change it, as by hydrolysing a silane's remaining ligands. So these numbers don't say whether a real film grows. No barrier in a layer has been checked against a measurement.", "Forty cases on layers were searched again, from another seed and with twice the effort. In r²SCAN+rVV10, 76 bound states moved by 0.06 eV on average (5% of the binding), and three were lower by 0.2 to 0.9 eV. 126 reactions' tops moved by 0.15 eV (13% of their mean distance from the gas's level): 12 were lower by 0.2 to 1.3 eV, and 14 higher by 0.2 to 1.0. So the fastest rate at 250 °C moved over a hundredfold on 17 of 75 faces. Both searches share their potentials and their rules for sites, and can miss the same path.", "Outside the rates, energies are electronic ones, extrapolated to no smearing, with no zero-point, thermal or entropy terms and no spin–orbit coupling. They hold for this slab and coverage, and the slab's size wasn't varied for this case.", "These are calculated steps on ideal slabs, and no forecast of whether or where a film grows, even where the methods agree. A rule that we built on such steps called 22 of 50 published cases of selective deposition rightly (44%), where always saying “no selectivity” gets 25."], "on_the_full_layer": {"the_layer_alone": {"room_above_the_roomiest_site_Å": 2.6, "work_function_eV": 2.27, "dipole_e_Å": 2.18}, "binding": {"doubts": ["Some of these results are doubtful; see the notes after them."], "value": {"quantity": "adsorption energy of the whole precursor, which is negative where it binds", "eV": {"r²SCAN+rVV10": -2.71, "optB88-vdW": -1.85, "rev-vdW-DF2": -1.63}, "agreement": "The slab's 3 methods with dispersion agree on the sign, and span 1.08 eV, or 40% of r²SCAN+rVV10's value."}, "held_by": "bonding of its O to the face's Cu and bonding of its Ru to the face's Cu", "shortest_distances_Å": {"its O to the face's Cu": 1.95}, "height_of_its_Ru_above_the_undisturbed_layer's_highest_heavy_atom_Å": -1.8, "bader_charge_of_the_bound_molecule_e": -2.15, "notes_on_the_results": {"doubts": ["The search moved inhibitors by up to 1.7 Å across the face, and the energies include that. No barrier to those moves was calculated, so the layer may block more than this shows."]}}, "reactions": [{"sort": "scission of its Ru–O bond", "equation": "RuO₄ → RuO₃* + O*", "outcome": "Its products didn't keep their bonds as DFT relaxed them."}, {"sort": "an attack at a C–H bond of the inhibitor's, whose carbon is bonded to C", "equation": "[C₅H₃N]H* + RuO₄ → [C₅H₃N]ORuO₂(OH)*"}], "rates": {"celsius": [150, 250, 350], "gas_pressure_Pa": 10, "log10_collisions_with_a_site_per_second": [4.3, 4.3, 4.2], "the_whole_molecule": {"vibrations": "estimated", "entropy_of_adsorption_J_per_mol_K_at_250_C_and_1_bar": -172, "desorption": {"log10_prefactor_per_second_at_250_C": 17.0, "arrhenius_activation_energy_eV_at_250_C": {"r²SCAN+rVV10": 2.7, "rev-vdW-DF2": 1.62, "optB88-vdW": 1.84}, "log10_rate_constant_per_second": {"r²SCAN+rVV10": [-15.1, -9.0, -4.8], "rev-vdW-DF2": [-2.3, 1.4, 3.9], "optB88-vdW": [-4.9, -0.7, 2.2], "spread": [12.8, 10.4, 8.7]}}, "log10_share_of_sites_taken_if_it_did_not_react": {"r²SCAN+rVV10": [0.0, 0.0, 0.0], "rev-vdW-DF2": [0.0, 0.0, -0.2], "optB88-vdW": [0.0, 0.0, 0.0], "spread": [0.0, 0.0, 0.2]}}, "reactions": [{"equation": "[C₅H₃N]H* + RuO₄ → [C₅H₃N]ORuO₂(OH)*, where the inhibitor's group is in square brackets", "vibrations": "estimated", "over_its_transition_state_from_the_bound_molecule": {"log10_prefactor_per_second_at_250_C": 13.2, "arrhenius_activation_energy_eV_at_250_C": {"r²SCAN+rVV10": 1.86, "rev-vdW-DF2": 1.06, "optB88-vdW": 1.12}, "log10_rate_constant_per_second": {"r²SCAN+rVV10": [-8.9, -4.7, -1.8], "rev-vdW-DF2": [0.6, 3.0, 4.7], "optB88-vdW": [-0.2, 2.4, 4.1], "spread": [9.5, 7.7, 6.5]}}, "log10_reverse_rate_constant_per_second": {"r²SCAN+rVV10": [-6.1, -2.5, 0.1], "rev-vdW-DF2": [-2.8, 0.2, 2.3], "optB88-vdW": [-2.8, 0.3, 2.4], "spread": [3.3, 2.8, 2.3]}, "log10_chance_that_a_colliding_molecule_reacts_before_it_leaves": {"r²SCAN+rVV10": [0.0, 0.0, 0.0], "rev-vdW-DF2": [0.0, 0.0, -1.6], "optB88-vdW": [0.0, 0.0, -0.5], "spread": [0.0, 0.0, 1.6]}, "log10_rate_per_site_per_second": {"r²SCAN+rVV10": [-8.9, -4.7, -2.2], "rev-vdW-DF2": [0.6, 2.6, 2.2], "optB88-vdW": [-0.2, 1.9, 1.8], "spread": [9.5, 7.3, 4.4]}}]}}, "on_the_layer_with_one_molecule_missing": {"the_layer_alone": {"room_above_the_roomiest_site_Å": 2.9, "work_function_eV": 2.38, "dipole_e_Å": 2.1}, "binding": {"value": {"quantity": "adsorption energy of the whole precursor, which is negative where it binds", "eV": {"r²SCAN+rVV10": -3.63, "optB88-vdW": -2.9, "rev-vdW-DF2": -2.67}, "agreement": "The slab's 3 methods with dispersion agree on the sign, and span 0.96 eV, or 26% of r²SCAN+rVV10's value."}, "held_by": "bonding of its O to the face's Cu and bonding of its Ru to the face's Cu", "shortest_distances_Å": {"its O to the face's Cu": 1.92}, "height_of_its_Ru_above_the_undisturbed_layer's_highest_heavy_atom_Å": -1.7, "bader_charge_of_the_bound_molecule_e": -1.81}, "reactions": [{"sort": "scission of its Ru–O bond", "equation": "RuO₄ → RuO₃* + O*", "outcome": "DFT converged a saddle, which in the learned potential leads from the whole precursor to the products. On the way in between the inhibitors, the potential found no hump that lay above both its own top of the reaction and a level 1.1 eV under the gas.", "values": [{"quantity": "energy of the saddle, from the layer and the gas apart", "eV": {"r²SCAN+rVV10": -3.29, "optB88-vdW": -2.39, "rev-vdW-DF2": -2.2}, "agreement": "The slab's 3 methods with dispersion agree on the sign, and span 1.09 eV, or 33% of r²SCAN+rVV10's value."}, {"quantity": "barrier, from the bound precursor to the saddle", "eV": {"r²SCAN+rVV10": 0.34, "optB88-vdW": 0.52, "rev-vdW-DF2": 0.48}, "agreement": "The slab's 3 methods with dispersion span 0.18 eV, or 53% of r²SCAN+rVV10's value."}, {"quantity": "that top less the same reaction's on the clean face, each from its own reactants apart, in its own cell and at its own best site, which needn't be the same one", "eV": {"r²SCAN+rVV10": -0.48, "optB88-vdW": -0.49, "rev-vdW-DF2": -0.4}, "agreement": "The slab's 3 methods with dispersion agree on the sign, and span 0.09 eV, or 19% of r²SCAN+rVV10's value."}, {"quantity": "reaction energy with all the products on the surface, from the layer and the gas apart", "eV": {"r²SCAN+rVV10": -3.5, "optB88-vdW": -2.55, "rev-vdW-DF2": -2.34}, "agreement": "The slab's 3 methods with dispersion agree on the sign, and span 1.16 eV, or 33% of r²SCAN+rVV10's value."}], "states": [{"state": "the reaction's top", "energy_eV": -3.29, "lengths_Å": {"Ru169–O171": 2.49, "Ru169–Cu104": 2.64, "O171–Cu102": 1.93}, "height_of_its_Ru_above_the_undisturbed_layer's_highest_heavy_atom_Å": -2.1, "bonded_neighbours_Å": {"Cu102": "O171 1.93, 9 Cu at 2.44 to 2.62", "Cu104": "O170 1.91, 9 Cu at 2.38 to 2.62, Ru169 2.64", "Ru169": "O172 1.71, O170 1.84, O173 1.86, Cu101 2.60, Cu104 2.64, Cu100 2.73", "O171": "Cu105 1.93, Cu102 1.93, Cu101 1.95"}, "bader_charges_e": {"Cu102": 0.25, "Cu104": 0.19, "Ru169": 1.51, "O171": -1.05}, "moments_muB": {"cell": 1.77, "Cu102": 0.01, "Cu104": 0.02, "Ru169": 1.05, "O171": 0.06}, "work_function_eV": 2.81, "dipole_e_Å": 1.75}, {"state": "the products on the surface", "energy_eV": -3.5, "lengths_Å": {"Ru169–O171": 3.64, "Ru169–Cu104": 2.77, "O171–Cu102": 1.86}, "height_of_its_Ru_above_the_undisturbed_layer's_highest_heavy_atom_Å": -1.9, "bonded_neighbours_Å": {"Cu102": "O171 1.86, 9 Cu at 2.40 to 2.63", "Cu104": "O170 1.94, 9 Cu at 2.47 to 2.60, Ru169 2.77", "Ru169": "O172 1.71, O170 1.78, O173 1.86, Cu100 2.63, Cu104 2.77", "O171": "Cu102 1.86, Cu101 1.91, Cu105 1.92"}, "bader_charges_e": {"Cu102": 0.26, "Cu104": 0.2, "Ru169": 1.39, "O171": -1.04}, "moments_muB": {"cell": 1.77, "Cu102": 0.0, "Cu104": 0.02, "Ru169": 1.07, "O171": 0.0}, "work_function_eV": 2.88, "dipole_e_Å": 1.69}], "positions_Å": {"the reaction's top": "Cu82 -1.48 5.11 12.19; Cu100 -1.48 7.56 12.20; Cu101 0.66 8.82 12.18; Cu102 2.88 10.04 12.23; Cu104 0.78 6.25 11.95; Cu105 2.94 7.57 12.10; Ru169 0.26 7.36 14.29; O170 1.37 6.00 13.75; O171 2.15 8.72 13.44; O172 0.36 8.29 15.72; O173 -1.35 6.52 13.90"}}], "not_searched": ["No further reaction was searched, since in the learned potential the precursor reacts freely with the face itself."], "note_on_the_rates": "The bound precursor hardly leaves at these temperatures, so its metal is taken up however slowly it then reacts.", "rates": {"celsius": [150, 250, 350], "gas_pressure_Pa": 10, "log10_collisions_with_a_site_per_second": [4.3, 4.3, 4.2], "the_whole_molecule": {"vibrations": "estimated", "entropy_of_adsorption_J_per_mol_K_at_250_C_and_1_bar": -172, "desorption": {"log10_prefactor_per_second_at_250_C": 17.0, "arrhenius_activation_energy_eV_at_250_C": {"r²SCAN+rVV10": 3.62, "rev-vdW-DF2": 2.66, "optB88-vdW": 2.89}, "log10_rate_constant_per_second": {"r²SCAN+rVV10": [-26.1, -17.8, -12.2], "rev-vdW-DF2": [-14.7, -8.6, -4.5], "optB88-vdW": [-17.4, -10.8, -6.4], "spread": [11.4, 9.2, 7.7]}}, "log10_share_of_sites_taken_if_it_did_not_react": {"r²SCAN+rVV10": [0.0, 0.0, 0.0], "rev-vdW-DF2": [0.0, 0.0, 0.0], "optB88-vdW": [0.0, 0.0, 0.0], "spread": [0.0, 0.0, 0.0]}}, "reactions": [{"equation": "RuO₄ → RuO₃* + O*", "note": "By r²SCAN+rVV10 at 150 °C its product mostly falls back, so its rate rests on the assumed further step, and would be higher if that is quicker, as when its parts move apart on the metal or one of them desorbs.", "vibrations": "from the clean face and estimated", "over_its_transition_state_from_the_bound_molecule": {"log10_prefactor_per_second_at_250_C": 13.2, "arrhenius_activation_energy_eV_at_250_C": {"r²SCAN+rVV10": 0.39, "rev-vdW-DF2": 0.52, "optB88-vdW": 0.56}, "log10_rate_constant_per_second": {"r²SCAN+rVV10": [8.6, 9.5, 10.1], "rev-vdW-DF2": [7.0, 8.2, 9.0], "optB88-vdW": [6.5, 7.8, 8.6], "spread": [2.1, 1.7, 1.5]}}, "log10_reverse_rate_constant_per_second": {"r²SCAN+rVV10": [10.0, 10.4, 10.8], "rev-vdW-DF2": [10.8, 11.1, 11.3], "optB88-vdW": [10.6, 10.9, 11.2], "spread": [0.8, 0.7, 0.5]}, "log10_rate_of_first_reaching_its_product_per_site_per_second": {"r²SCAN+rVV10": [4.3, 4.3, 4.2], "rev-vdW-DF2": [4.3, 4.3, 4.2], "optB88-vdW": [4.3, 4.3, 4.2], "spread": [0.0, 0.0, 0.0]}, "log10_rate_per_site_per_second": {"r²SCAN+rVV10": [-1.4, -1.0, -0.7], "rev-vdW-DF2": [-3.8, -2.9, -2.3], "optB88-vdW": [-4.1, -3.2, -2.5], "spread": [2.7, 2.2, 1.8]}}]}}, "run_times": ["annealing of the layer with the learned potential PET-MAD and D3(BJ), 2 runs (168 to 178 atoms): 365 to 530 s each on 16 vCPUs (AMD EPYC, Intel Xeon).", "search for the precursor's poses on the layer with the learned potential PET-MAD and D3(BJ), 2 runs (173 to 183 atoms): 1,150 to 1,334 s each on 16 vCPUs (Intel Xeon).", "search for the precursor's reaction in the layer with the learned potential PET-MAD and D3(BJ), 3 runs (173 to 183 atoms): 2,419 to 4,490 s each on 16 vCPUs (Intel Xeon).", "r²SCAN+rVV10 relaxation of a molecule in the DFT code, with the learned potential PET-MAD choosing the steps (5 atoms): 27 s on 8 vCPUs (AMD EPYC).", "r²SCAN+rVV10 single point of a molecule in the DFT code, with a search for lower electronic states (5 atoms): 35 s on 8 vCPUs (AMD EPYC).", "r²SCAN+rVV10 relaxation, with the learned potential PET-MAD choosing the steps, 11 runs (168 to 183 atoms): 85 to 1,112 s each on 16 vCPUs (AMD EPYC, Intel Xeon).", "anneals by molecular dynamics, and relaxations with a learned potential, and not DFT, 5 runs (173 to 183 atoms): 74 to 241 s each on one shared H100.", "r²SCAN+rVV10 single point, with a search for lower electronic states, 8 runs (168 to 183 atoms): 898 to 5,565 s each on 16 vCPUs (AMD EPYC, Intel Xeon).", "r²SCAN+rVV10 search for a saddle in the DFT code, with the learned potential PET-MAD choosing the steps, 2 runs (173 to 183 atoms): 629 to 1,678 s each on 16 vCPUs (AMD EPYC).", "r²SCAN+rVV10 search for a saddle in the DFT code, with the learned potential PET-MAD choosing the steps, 2 runs (173 to 183 atoms): 3,389 to 4,041 s each on 32 vCPUs (Intel Xeon).", "r²SCAN+rVV10 single point, with a search for lower electronic states, 5 runs (173 to 183 atoms): 548 to 3,119 s each on 32 vCPUs (AMD EPYC, Intel Xeon).", "r²SCAN+rVV10 relaxation, with the learned potential PET-MAD choosing the steps, 3 runs (173 to 183 atoms): 1,306 to 2,221 s each on 32 vCPUs (AMD EPYC, Intel Xeon).", "rev-vdW-DF2 single point, with a search for lower electronic states, 3 runs (168 to 183 atoms): 573 to 881 s each on 16 vCPUs (AMD EPYC).", "optB88-vdW single point, with a search for lower electronic states, 3 runs (168 to 183 atoms): 509 to 902 s each on 16 vCPUs (AMD EPYC).", "rev-vdW-DF2 single point of a molecule in the DFT code, with a search for lower electronic states (5 atoms): 14 s on 8 vCPUs (AMD EPYC).", "optB88-vdW single point of a molecule in the DFT code, with a search for lower electronic states (5 atoms): 13 s on 8 vCPUs (AMD EPYC).", "rev-vdW-DF2 single point, with a search for lower electronic states, 5 runs (173 to 183 atoms): 624 to 1,050 s each on 32 vCPUs (AMD EPYC, Intel Xeon).", "optB88-vdW single point, with a search for lower electronic states, 5 runs (173 to 183 atoms): 611 to 2,365 s each on 32 vCPUs (AMD EPYC, Intel Xeon)."]}